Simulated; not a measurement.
{"material": "Ir(001) on Li₃PO₄(010) (lithiophosphate structure)", "family": "metal films on oxides and halides", "design": {"metal": "Ir(001)", "substrate": "Li3PO4(010)"}, "interface": "Ir(001) on Li₃PO₄(010) (lithiophosphate structure)", "metal_structure": "fcc", "model": "A clean film on a clean face, at 0 K. It is strained to a common cell with at least six of its atoms to a layer, and never to a smaller one or a multiple of that, even where the two lattices match, so it usually meets the face at many different sites. The work of adhesion is the work to part them, or twice the metal's surface energy if that is less. The contact angle follows from it by the Young–Dupré equation.", "method": "r²SCAN+rVV10 with PAW at 450 eV, in the DFT code. The learned potential PET-MAD searched for the face's reconstruction and the film's placing, and DFT relaxed the lowest that it found, with the ceramic's lower half held and the film's outer layers rigid. There is no dipole correction. Each material's crystal and surface energy, and an insulator's band edges, were calculated once beforehand, and aren't among this design's timed runs.", "check_against_measurements": {"summary": "The work of adhesion was compared with published wetting, mostly read at second hand (Harding 1970, Ogino 1973, Li 1992, Gladkikh 2015, and others). Nearly all is of liquid drops, whose works were divided by 0.78, the median ratio of the liquids' measured tensions to the calculated surface energies. On 46 pairs, changes were 0.73 J/m² off, against 0.84 for predicting none, but changes of substrate alone were no better than predicting none, and Fe, Co and Ni on silica came out about 1 J/m² too low. So the least change is supported only for a change of metal. A single contact angle, fitted to all pairs, does better, at 0.60. Pairs that reacted in the laboratory were left out, though some are allowed here, such as Ti on MgO. The angle was not scored, and the height and the barrier are unchecked. Three pairs that were found later, on Y₂O₃ and BaTiO₃, were missed by 0.4 to 0.6 J/m², and leave those figures nearly as they are. Only 16 of the listed crystals were compared, so the rest are unchecked, as are films of Sb, Bi and compounds.", "properties": {"work of adhesion": {"bar": "missed, with an error in a change of 0.73 J/m² where at most 0.45 was allowed, and 73% of signs right where 80% were needed", "least_change_taken_as_resolved": "0.8 J/m²"}}, "failed": {"a work of adhesion's change between two substrates": "an error in a change of 0.68 J/m², against a bar of 0.45 and 0.60 for predicting no change"}}, "caution": "Some of these results are doubtful; see the notes after them.", "work_of_adhesion_J_per_m2": 1.04, "work_to_part_J_per_m2": 1.04, "work_to_part_before_sides_relax_J_per_m2": 1.28, "work_to_part_by_PET_MAD_J_per_m2": 0.66, "given_back_as_sides_relax_J_per_m2": {"film": 0.13, "ceramic": 0.11}, "contact_angle_degrees": 135, "metal_surface_energy_J_per_m2": 3.55, "ceramic_surface_energy_mean_of_both_faces_J_per_m2": 0.69, "first_layer_above_highest_ceramic_atom_angstrom": 2.24, "first_layer_to_nearest_ceramic_atom": {"Ir–Li": {"least_angstrom": 2.73, "mean_angstrom": 2.87, "film_atoms": 8, "film_atoms_near_the_least": 8, "near_means_within_angstrom": 0.35}, "Ir–O": {"least_angstrom": 2.22, "mean_angstrom": 2.81, "film_atoms": 8, "film_atoms_near_the_least": 4, "near_means_within_angstrom": 0.35}, "Ir–P": {"least_angstrom": 3.27, "mean_angstrom": 3.77, "film_atoms": 8, "film_atoms_near_the_least": 5, "near_means_within_angstrom": 0.35}}, "in_the_top_angstrom_of_a_cell_of_the_bare_face": "3 O, 3 Li and 1 P", "area_angstrom2": 58.3, "film_principal_strains": [0.0602, -0.0648], "angle_as_laid_between_film_shortest_in_plane_bond_and_face_shortest_repeat_degrees": 32.2, "k_mesh": [4, 3, 1], "electron_barrier_with_HSE06_edges_eV": 4.17, "ceramic_HSE06_gap_on_its_mesh_eV": 8.09, "barrier_range_over_the_middle_atoms_eV": 0.48, "barrier_definition": "The bulk's HSE06 conduction edge, lined up on the electrostatic potential at the slab's middle atoms, less the slab's r²SCAN+rVV10 Fermi level. The range is the span of those atoms' line-ups. That span is between single sites of a thin, relaxed slab, and isn't the mean's error. In 173 test designs the innermost atoms alone moved the mean by at most about 0.25 eV.", "bulk_HSE06_and_r2SCAN_edges_seconds_on_16_CPUs": 37, "crystals": ["Li₃PO₄ is indexed in Pmn21, with a = 6.056 Å, b = 5.193 Å, c = 4.814 Å, as DFT relaxed it. It started from the Crystallography Open Database's entry 9012500, which PET-MAD relaxed first."], "structure_relaxed_by_PET_MAD": {"cell_angstrom": [[0.0, 6.056, 0.0], [-9.628, 0.0, 0.0], [0.0, 0.0, 27.754]], "elements": ["Li", "Li", "Li", "Li", "O", "O", "O", "O", "O", "O", "P", "P", "Li", "Li", "O", "O", "O", "O", "Li", "Li", "P", "P", "O", "O", "O", "O", "O", "O", "Li", "Li", "Li", "Li", "Li", "Li", "Li", "Li", "O", "O", "O", "O", "O", "O", "P", "P", "Li", "Li", "O", "O", "O", "O", "Li", "Li", "P", "P", "O", "O", "O", "O", "O", "O", "Li", "Li", "Li", "Li", "Ir", "Ir", "Ir", "Ir", "Ir", "Ir", "Ir", "Ir", "Ir", "Ir", "Ir", "Ir", "Ir", "Ir", "Ir", "Ir", "Ir", "Ir", "Ir", "Ir", "Ir", "Ir", "Ir", "Ir", "Ir", "Ir", "Ir", "Ir", "Ir", "Ir", "Ir", "Ir"], "positions_angstrom": [[-4.736, 1.494, 5.554], [-9.55, 1.494, 5.554], [-4.736, 4.559, 5.559], [-9.55, 4.559, 5.559], [-2.878, 1.28, 5.5], [-7.692, 1.28, 5.5], [-2.877, 4.775, 5.501], [-7.691, 4.775, 5.501], [-0.82, 0.001, 6.161], [-5.634, 0.001, 6.161], [-2.374, 6.056, 6.186], [-7.188, 6.056, 6.186], [-2.407, 3.028, 6.254], [-7.221, 3.028, 6.254], [-0.439, 3.028, 6.551], [-5.253, 3.028, 6.551], [-2.839, 6.055, 7.674], [-7.653, 6.055, 7.674], [-4.811, 6.056, 7.948], [-9.625, 6.056, 7.948], [-4.763, 3.028, 8.024], [-9.577, 3.028, 8.024], [-3.226, 3.029, 8.049], [-8.04, 3.029, 8.049], [-0.468, 1.761, 8.741], [-5.282, 1.761, 8.741], [-0.468, 4.295, 8.741], [-5.282, 4.295, 8.741], [-2.399, 1.497, 8.813], [-7.213, 1.497, 8.813], [-2.399, 4.559, 8.813], [-7.213, 4.559, 8.813], [-4.796, 1.519, 10.598], [-9.626, 1.533, 10.604], [-4.803, 4.535, 10.605], [-9.625, 4.534, 10.606], [-2.866, 1.271, 10.69], [-7.684, 1.276, 10.69], [-2.866, 4.786, 10.697], [-7.68, 4.791, 10.695], [-0.816, 0.005, 11.412], [-5.631, 0.006, 11.4], [-2.357, 0.003, 11.413], [-7.172, 0.007, 11.412], [-2.436, 3.028, 11.512], [-7.196, 3.03, 11.473], [-0.485, 3.036, 11.785], [-5.208, 3.013, 11.789], [-2.872, 0.006, 12.872], [-7.676, 0.012, 12.876], [-4.819, 0.015, 13.186], [-9.602, 0.016, 13.194], [-4.772, 3.051, 13.266], [-9.588, 3.032, 13.231], [-3.232, 3.021, 13.367], [-8.054, 3.048, 13.225], [-0.464, 1.764, 13.966], [-5.349, 1.778, 13.967], [-0.496, 4.317, 13.946], [-5.31, 4.333, 13.925], [-2.357, 1.437, 14.03], [-7.253, 1.518, 14.04], [-2.41, 4.627, 14.049], [-7.195, 4.556, 14.0], [-7.617, 3.255, 16.537], [-5.277, 1.528, 16.193], [-5.241, 4.837, 16.437], [-10.091, 4.526, 16.187], [-10.028, 1.762, 16.423], [-7.811, 6.007, 16.293], [-12.602, 3.013, 16.29], [-12.439, 6.233, 16.516], [-7.028, 5.002, 18.48], [-5.773, 2.771, 18.393], [-4.676, 0.443, 18.42], [-10.576, 5.807, 18.374], [-9.49, 3.475, 18.44], [-8.198, 1.278, 18.43], [-13.012, 4.297, 18.433], [-11.856, 1.96, 18.457], [-7.626, 3.114, 20.336], [-6.423, 0.843, 20.336], [-5.219, 4.628, 20.336], [-11.237, 3.871, 20.336], [-10.033, 1.6, 20.336], [-8.83, 5.385, 20.336], [-13.644, 2.357, 20.336], [-12.44, 6.142, 20.336], [-7.024, 5.006, 22.254], [-5.821, 2.735, 22.254], [-4.618, 0.464, 22.254], [-10.635, 5.764, 22.254], [-9.432, 3.492, 22.254], [-8.228, 1.221, 22.254], [-13.042, 4.25, 22.254], [-11.839, 1.978, 22.254]]}, "structure_relaxed_by_DFT": {"cell_angstrom": [[0.0, 6.056, 0.0], [-9.628, 0.0, 0.0], [0.0, 0.0, 27.754]], "elements": ["Li", "Li", "Li", "Li", "O", "O", "O", "O", "O", "O", "P", "P", "Li", "Li", "O", "O", "O", "O", "Li", "Li", "P", "P", "O", "O", "O", "O", "O", "O", "Li", "Li", "Li", "Li", "Li", "Li", "Li", "Li", "O", "O", "O", "O", "O", "O", "P", "P", "Li", "Li", "O", "O", "O", "O", "Li", "Li", "P", "P", "O", "O", "O", "O", "O", "O", "Li", "Li", "Li", "Li", "Ir", "Ir", "Ir", "Ir", "Ir", "Ir", "Ir", "Ir", "Ir", "Ir", "Ir", "Ir", "Ir", "Ir", "Ir", "Ir", "Ir", "Ir", "Ir", "Ir", "Ir", "Ir", "Ir", "Ir", "Ir", "Ir", "Ir", "Ir", "Ir", "Ir", "Ir", "Ir"], "positions_angstrom": [[-4.736, 1.494, 5.554], [-9.55, 1.494, 5.554], [-4.736, 4.559, 5.559], [-9.55, 4.559, 5.559], [-2.878, 1.28, 5.5], [-7.692, 1.28, 5.5], [-2.877, 4.775, 5.501], [-7.691, 4.775, 5.501], [-0.82, 0.001, 6.161], [-5.634, 0.001, 6.161], [-2.374, 6.056, 6.186], [-7.188, 6.056, 6.186], [-2.407, 3.028, 6.254], [-7.221, 3.028, 6.254], [-0.439, 3.028, 6.551], [-5.253, 3.028, 6.551], [-2.839, 6.055, 7.674], [-7.653, 6.055, 7.674], [-4.811, 6.056, 7.948], [-9.625, 6.056, 7.948], [-4.763, 3.028, 8.024], [-9.577, 3.028, 8.024], [-3.226, 3.029, 8.049], [-8.04, 3.029, 8.049], [-0.468, 1.761, 8.741], [-5.282, 1.761, 8.741], [-0.468, 4.295, 8.741], [-5.282, 4.295, 8.741], [-2.399, 1.497, 8.813], [-7.213, 1.497, 8.813], [-2.399, 4.559, 8.813], [-7.213, 4.559, 8.813], [-4.799, 1.519, 10.613], [-9.629, 1.522, 10.603], [-4.802, 4.54, 10.614], [-9.627, 4.522, 10.606], [-2.875, 1.265, 10.683], [-7.682, 1.271, 10.686], [-2.876, 4.78, 10.685], [-7.68, 4.788, 10.687], [-0.823, -0.006, 11.396], [-5.634, 0.004, 11.41], [-2.366, -0.006, 11.403], [-7.178, 0.003, 11.416], [-2.458, 3.022, 11.523], [-7.183, 3.026, 11.464], [-0.504, 3.016, 11.746], [-5.171, 3.029, 11.798], [-2.885, -0.003, 12.858], [-7.692, 0.002, 12.874], [-4.833, 0.016, 13.218], [-9.615, -0.006, 13.19], [-4.78, 3.045, 13.29], [-9.601, 3.019, 13.191], [-3.238, 3.004, 13.438], [-8.066, 3.042, 13.175], [-0.465, 1.745, 13.922], [-5.393, 1.771, 13.939], [-0.523, 4.298, 13.888], [-5.322, 4.332, 13.941], [-2.349, 1.39, 14.029], [-7.302, 1.518, 14.047], [-2.425, 4.648, 14.056], [-7.22, 4.536, 13.986], [-7.642, 3.293, 16.497], [-5.301, 1.528, 16.141], [-5.271, 4.836, 16.342], [-10.115, 4.476, 16.118], [-10.03, 1.769, 16.346], [-7.859, 5.97, 16.221], [-12.582, 2.987, 16.192], [-12.454, 6.254, 16.48], [-6.995, 5.008, 18.402], [-5.777, 2.754, 18.332], [-4.678, 0.417, 18.345], [-10.573, 5.791, 18.291], [-9.5, 3.445, 18.379], [-8.198, 1.262, 18.348], [-13.02, 4.274, 18.334], [-11.837, 1.959, 18.379], [-7.615, 3.123, 20.246], [-6.411, 0.852, 20.246], [-5.208, 4.637, 20.246], [-11.225, 3.88, 20.246], [-10.022, 1.609, 20.246], [-8.818, 5.394, 20.246], [-13.632, 2.366, 20.246], [-12.429, 6.151, 20.246], [-7.013, 5.016, 22.163], [-5.81, 2.745, 22.163], [-4.606, 0.474, 22.163], [-10.624, 5.773, 22.163], [-9.42, 3.502, 22.163], [-8.217, 1.231, 22.163], [-13.031, 4.259, 22.163], [-11.827, 1.988, 22.163]]}, "notes_on_the_results": {"warnings": ["The first layer's atoms have moved sideways against one another by 0.6 Å in rms, so that layer has turned or rearranged under the rest of the film, and the results are for that structure. In PET-MAD this placing takes 0.66 J/m² to part, against a median of 0.53 for all 16.", "Relaxed from where they part, the two sides would give 1.11 J/m². The work to part is less, since a side lies lower when it's relaxed as it was first made."]}, "run_times": ["search of a film's placings with PET-MAD (96 atoms): 75 s on 16 vCPUs (AMD EPYC).", "r²SCAN+rVV10 relaxation of a slab, 5 runs (32 to 96 atoms): 25 to 353 s each on 16 vCPUs (AMD EPYC, Intel Xeon).", "r²SCAN+rVV10 levels of a slab (96 atoms): 76 s on 16 vCPUs (AMD EPYC)."]}